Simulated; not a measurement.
{"formula": "YFeIrGe2", "space_group": "I-4m2", "property": "relaxed structure and formation energy", "method": {"name": "r²SCAN", "program": "dft", "known_error": "On magnetic metals in our tests, it missed measured formation enthalpies by 0.08 eV per atom and volumes by 2% on average. Its competing phases and elements may have used any of our builds. Put on one zero, their energies agreed within 0.13 meV per atom in nine of ten, but about one magnetic run in fifty ended in another state."}, "notes": ["A learned potential took the relaxation's first steps, and DFT finished it. No distortion of lower symmetry was looked for, except any that an order of spins or orbitals brings, so the crystal may be unstable against one.", "The values with spin–orbit coupling rest on a further run, with no atom moved and the spins started along c. All the others leave it out.", "The hull is built from a list of measured and predicted phases of these elements, in the same method. Most of those were relaxed by a learned potential and then loosely by DFT, which in a few left the potential's cell as it was.", "In our tests the cohesive energies of 22 transition metals missed by 0.4 eV per atom on average, and a compound carries its elements' errors in proportion.", "The states at the Fermi level are averaged over about 0.1 eV.", "The formation energy is relative to hcp Y (ferromagnetic in r²SCAN, unlike the real metal; the moments lower that metal by about 40 meV per Y atom), ferromagnetic bcc Fe, fcc Ir and diamond Ge.", "Our list of phases has no other structure of this formula, so none was compared.", "r²SCAN puts the magnetic metals Cr, Fe and Co too low in energy beside many of their compounds, so one that has been made can seem unstable, most of all where that element is among its competing phases. In our tests, the formation energies of CoSb, Co₂P, Zr₂Co, HfCo₂, FeGe, FeSi and Cr₃Si lay about 0.1 to 0.2 eV per atom above measured ones, but those of Pt's alloys with Cr or Fe (CrPt₃, FePt, FePt₃ and Fe₃Pt) lay about as far below.", "r²SCAN can give a metal moments that are too large, or that the real one lacks, and can choose the wrong order."], "caution": "Some of these results are doubtful; see the notes after them.", "values": {"formation_energy_eV_per_atom": -0.621, "energy_above_hull_meV_per_atom": 80, "cohesive_energy_eV_per_atom": 5.35, "band_gap_eV": 0.0, "states_at_fermi_level_per_eV_per_atom": 0.57, "unenhanced_sommerfeld_coefficient_mJ_per_K2_per_mol_of_atoms": 1.34, "density_g_per_cm3": 9.35, "volume_Å3_per_atom": 17.13, "magnetic_order": "antiferromagnetic", "kind_of_order_is_decided_in_this_method": true, "net_moment_μB_per_formula_unit": 0.0, "formation_energy_with_spin_orbit_eV_per_atom": -0.615, "band_gap_with_spin_orbit_eV": 0.0, "states_at_fermi_level_with_spin_orbit_per_eV_per_atom": 0.58, "dimensions_of_bonding": 3, "is_polar": false, "nearest_neighbours_Å": {"Fe–Ge": 2.44, "Ir–Ge": 2.44, "Y–Ge": 3.12}, "neighbours": {"Y": "8 Ge at 3.12 Å, 4 Fe at 3.31 Å and 4 Ir at 3.31 Å", "Fe": "4 Ge at 2.44 Å, 4 Ir at 2.86 Å and 4 Y at 3.31 Å", "Ir": "4 Ge at 2.44 Å, 4 Fe at 2.86 Å and 4 Y at 3.31 Å", "Ge": "2 Fe at 2.44 Å, 2 Ir at 2.44 Å, 1 Ge at 2.51 Å and 4 Y at 3.12 Å"}, "lowest_mixture_of_other_formulas": [{"formula": "YIrGe2", "space_group": "Immm", "share_of_atoms": 0.747, "formation_energy_eV_per_atom": -0.875, "structure_is_from": "the Materials Project"}, {"formula": "Fe15Ge", "space_group": "Cmmm", "share_of_atoms": 0.213, "formation_energy_eV_per_atom": -0.034, "structure_is_by_analogy": true}, {"formula": "YIrGe", "space_group": "Pnma", "share_of_atoms": 0.04, "formation_energy_eV_per_atom": -1.017, "structure_is_from": "the Materials Project"}], "energy_above_that_mixture_meV_per_atom": 80}, "structure": {"cell": {"a": 4.043, "c": 10.481}, "sites": [["Y", "2a", 0, 0, 0], ["Fe", "2c", 0, 0.5, 0.25], ["Ir", "2d", 0, 0.5, 0.75], ["Ge", "4e", 0, 0, 0.3805]], "relaxed_in": "r²SCAN", "before_relaxation": {"source": "a calculated one from the Alexandria database", "space_group": "I-4m2", "cell": {"a": 4.121, "c": 10.091}, "sites": [["Y", "2a", 0, 0, 0], ["Fe", "2c", 0, 0.5, 0.25], ["Ir", "2d", 0, 0.5, 0.75], ["Ge", "4e", 0, 0, 0.3738]]}}, "notes_on_the_results": {"notes": ["In its magnetic order, a distortion strains the crystal by up to 1.1% and shifts atoms by up to 0.06 Å, which is averaged out in the structure that is given."]}, "run_times": {"relaxation_and_ground_state": ["The learned potential PET-OMat, first guess at the structure, which DFT may not use (5 atoms): 11 s on 4 vCPUs (AMD EPYC).", "r²SCAN single point, 7 runs: from 10 s (5 atoms, 512 k-points, light settings) to 57 s (10 atoms, 256 k-points, spin-polarised, light settings) on 4 vCPUs (AMD EPYC), summing to 2.8 min.", "r²SCAN single point, 5 runs (spin-polarised): from 15 s (10 atoms, 288 k-points, light settings) to 1.8 min (20 atoms, 144 k-points, light settings) on 16 vCPUs (AMD EPYC), summing to 3.4 min.", "r²SCAN relaxation, 2 runs (5 atoms, 512 k-points, 6 steps): 15 s and 28 s (spin-polarised) on 4 vCPUs (AMD EPYC).", "r²SCAN relaxation, 2 runs (10 atoms, 240 k-points, spin-polarised): 39 s (6 steps) and 48 s (11 steps) on 16 vCPUs (AMD EPYC).", "r²SCAN single point with band energies (10 atoms, 576 k-points, bands at 369 k-points, spin-polarised): 58 s on 16 vCPUs (AMD EPYC).", "r²SCAN single point with density of states (10 atoms, 144 k-points, 1,152-point k-mesh for the density of states, spin-polarised): 30 s on 16 vCPUs (AMD EPYC).", "r²SCAN+SOC single point with density of states (10 atoms, 144 k-points, 1,152-point k-mesh for the density of states): 90 s on 16 vCPUs (AMD EPYC).", "Together these used 2.3 vCPU-hours."]}}